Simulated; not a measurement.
{"property": "XPS core-level shifts at a defect", "host": "wurtzite AlN", "formula": "AlN", "space_group": "P6_3mc", "defect": "Ca on a site of Al next to O on a site of N", "symbol": "Ca_Al–O_N(0)", "charge": 0, "series": ["Core-level shifts of O in wurtzite AlN", "Core-level shifts of Ca in wurtzite AlN", "Core-level shifts of the host's atoms around a guest on a site of Al next to O on a site of N in wurtzite AlN"], "method": "Every value is calculated by DFT, and not measured, in the plane-wave PAW program VASP 6.6.1. The cell has 160 sites, on a lattice from r²SCAN in our DFT code, with one mean-value k-point, a cutoff of 410 eV and the PAW files Al_GW, Ca_sv, N and O. The start is the lowest state of this charge in an earlier search of many sites, shapes and spins, in r²SCAN and HSE06. Its relaxation is in the meta-GGA r²SCAN, as a closed shell. That state's bonds, charges and core levels are used to choose at most three atoms, within 5.5 Å of the defect. On that structure, r²SCAN, the screened hybrid HSE06 and the GGA PBEsol give each one's binding energy as the difference of two total energies (ΔSCF), without and with a whole core hole. Its electron leaves the cell, the valence electrons relax, and the atoms and the other core electrons are held. The hole has no spin, and there is no spin–orbit coupling. Such an energy holds a constant of the PAW file, so only its shift is given, from a reference in the same supercell. Our own code aligns each cell with the perfect one by its far atoms' core levels, and takes out the potential of a charged defect's images, as Kumagai and Oba's point charges (Phys. Rev. B 89, 195205) in the crystal's calculated static permittivity. Bader charges are from critic2, with the smooth valence density summed in the whole density's basins, so they can differ from all-electron ones. The warm-ups start from neutral atoms' density, which in a charged cell draws a harmless warning from VASP's mixer (BRMIX).", "definitions": "A positive shift is to a higher binding energy. It's that between two peaks of one sample, with one Fermi level, in the limit of few defects. A defect that moves the Fermi level also moves all the peaks together, which isn't counted. A charged defect's own potential is counted, with no screening by free carriers or by a nearby defect of the other sign. The initial-state part is from the Kohn–Sham core level in the ground state, and the screening part is the rest, which is negative where the electrons screen the hole better than at the reference. The final state is the one that an SCF with a closed shell reached, and there are no satellites, widths or intensities. Few atoms lie beside a dilute defect, so a shift doesn't show that its peak could be seen. A small v is a vacancy.", "lab_check": "This method missed its lab check, whose mark was a mean miss of 25%. On 36 shifts of a host's atom with one or two known bonds changed, r²SCAN's mean miss was 0.63 eV, or 56% of the measured shifts' mean size (59% in HSE06 and 52% in PBEsol). Of the 34 that were measured at 0.3 eV or more, it gave 33 the right sign and 1 almost no shift, but it gave the smaller shift of Si–H in silicon the wrong sign. All are lines of O, C, Si, Ge or As, so no metal's line was checked, and none was measured at a lone defect in a bulk crystal. They are of the same bond at a surface, at an interface or in a film, where its strain, screening and charge differ. Our shift was too large in 13 of the 14 where our defect was charged (mostly O–H), and too small in 15 of the 22 where it was neutral. On 6 shifts between two forms of a guest, mostly in heavily doped or implanted samples, r²SCAN's mean miss was 2.55 eV (89%), with every sign right. Most of that miss is from two shifts in SiO₂ between forms of opposite charge, which it made about 2.5 times too large.", "known_error": "In our tests in r²SCAN, a cell about twice as large moved 35 shifts at 16 charged defects by a mean 0.02 eV (1.5% of their mean size) and at most 0.08, and 12 shifts at 6 neutral ones by a mean 0.04 eV (6%) and at most 0.15, at a deep defect in silicon. A cutoff of 600 eV with harder PAW files for the light elements moved 20 shifts by a mean 0.01 eV (0.7%). Like atoms' core levels in the perfect cells differ by up to 0.04 eV, and mostly by under 0.01, so a shift of under 0.1 eV means little. Searching 61 defects again, with three times the random moves, found a lower state at 7 of their 183 stable charges (4%).", "notes": ["In our tests on a few gas molecules, the frozen core of this PAW file for Al put two Al 2p shifts a mean 0.15 eV (12%) off all-electron ΔSCF's in PySCF."], "lines": [{"line": "O 1s", "atom": "O1", "which": "the defect's own O", "neighbours_in_r²SCAN": "3 Al at 1.86 to 1.88 Å and 1 Ca at 2.21 Å", "Bader_charge_in_r²SCAN_e": -1.69, "against": "the line of O_N(+1) in the same crystal", "shift_eV": {"r²SCAN": -1.08, "HSE06": -1.05, "PBEsol": -1.02}, "agreement_between_methods": "The three methods agree on the sign. They span 0.06 eV, or 6% of their mean size.", "parts_in_r²SCAN_eV": {"initial_state": -1.27, "screening": 0.19}, "alignment_and_images_included_in_r²SCAN_eV": -0.39, "reference_sites_in_r²SCAN": [{"neighbours": "4 Al at 1.95 to 1.98 Å", "Bader_charge_e": -1.74}]}, {"line": "Ca 2p", "atom": "Ca2", "which": "the defect's own Ca", "neighbours_in_r²SCAN": "4 N at 2.18 to 2.92 Å and 1 O at 2.21 Å", "Bader_charge_in_r²SCAN_e": 1.41, "against": "the line of Ca_Al(-1) in the same crystal", "shift_eV": {"r²SCAN": 1.11, "HSE06": 1.12, "PBEsol": 1.05}, "agreement_between_methods": "The three methods agree on the sign. They span 0.07 eV, or 6% of their mean size.", "parts_in_r²SCAN_eV": {"initial_state": 1.08, "screening": 0.03}, "alignment_and_images_included_in_r²SCAN_eV": 0.41, "reference_sites_in_r²SCAN": [{"neighbours": "4 N at 2.19 to 2.25 Å", "Bader_charge_e": 1.39}]}, {"line": "Al 2p", "atom": "Al5", "which": "the Al whose bonds the defect changes most, or one of several such, which is on or near a site of its own, 1.9 Å from the nearest part of the defect", "neighbours_in_r²SCAN": "3 N at 1.85 to 1.89 Å and 1 O at 1.88 Å", "Bader_charge_in_r²SCAN_e": 2.41, "against": "the line of Al in the perfect crystal", "shift_eV": {"r²SCAN": 0.66, "HSE06": 0.67, "PBEsol": 0.61}, "agreement_between_methods": "The three methods agree on the sign. They span 0.06 eV, or 9% of their mean size.", "parts_in_r²SCAN_eV": {"initial_state": 0.58, "screening": 0.08}, "alignment_and_images_included_in_r²SCAN_eV": 0.03, "reference_sites_in_r²SCAN": [{"neighbours": "4 N at 1.89 to 1.90 Å", "Bader_charge_e": 2.4}]}], "structure_in_r²SCAN": {"shape": "One O lies 0.39 Å from a 4-fold site of N, with 3 Al at 1.86 to 1.88 Å and 1 Ca at 2.21 Å. One Ca lies on a 4-fold site of Al, with 4 N at 2.18 to 2.92 Å and 1 O at 2.21 Å. Those two atoms are 2.21 Å apart.", "largest_force_eV_per_Å": 0.03, "triplet_above_the_closed_shell_at_this_structure_and_k_point_eV": 5.34, "nearest_and_most_shifted_atoms": {"columns": "atom, x, y and z (Å from the defect's middle), Bader charge (e), and initial-state shift (eV; Al 2p, Ca 2p, N 1s and O 1s) from its own site in the perfect crystal, or for one of the defect's own atoms from its reference", "rows": ["O1 0.912 -0.532 -0.332 -1.69 -1.27", "Ca2 -0.911 0.532 0.332 +1.41 +1.08", "Al3 0.655 -2.230 0.391 +2.41 +0.58", "Al4 2.248 0.546 0.394 +2.41 +0.56", "Al5 0.656 -0.382 -2.193 +2.41 +0.58", "N6 -2.747 -0.482 -0.279 -2.30 -0.97", "N7 -0.963 2.631 -0.279 -2.30 -0.97", "N8 -0.957 0.552 2.566 -2.32 -0.71", "N9 3.740 -0.361 -0.202 -2.40 +0.08", "N10 2.191 -3.073 -0.200 -2.40 +0.10", "N11 0.608 -2.168 -2.693 -2.40 +0.18", "N12 2.175 0.554 -2.694 -2.40 +0.17", "N13 -0.939 0.544 -2.590 -2.40 +0.49", "N14 0.602 -2.118 2.267 -2.40 +0.29", "N15 2.131 0.536 2.271 -2.40 +0.29", "Al16 -0.960 2.417 -2.103 +2.40 -0.18", "Al17 -4.107 0.535 0.395 +2.40 -0.32"]}, "references": {"Ca_Al(-1)": "One Ca lies on a 4-fold site of Al, with 4 N at 2.19 to 2.25 Å.", "O_N(+1)": "One O lies on a 4-fold site of N, with 4 Al at 1.95 to 1.98 Å."}, "primitive_cell_Å": ["3.1071 0.0000 0.0000", "-1.5536 2.6908 0.0000", "0.0000 0.0000 4.9789"], "supercell_matrix": [[-4, 0, 0], [1, -2, 2], [2, 5, 0]], "nearest_image_Å": 12.4}, "run_times": ["r²SCAN relaxation in VASP, with core levels and a triplet's single point, 3 runs (160 atoms): 496 to 696 s each on 16 vCPUs (AMD EPYC).", "r²SCAN relaxation of the perfect cell in VASP, with core levels (160 atoms): 205 s on 16 vCPUs (AMD EPYC).", "r²SCAN single point in VASP, and its Bader charges in critic2, 4 runs (160 atoms): 173 to 245 s each on 16 vCPUs (AMD EPYC).", "r²SCAN single points without a core hole and with each, in VASP, from a semilocal warm-up, 5 runs (160 atoms): 252 to 672 s each on 16 vCPUs (AMD EPYC, Intel Xeon).", "HSE06 single point without a core hole, in VASP, from a semilocal warm-up, 4 runs (160 atoms): 359 to 627 s each on 16 vCPUs (AMD EPYC, Intel Xeon).", "HSE06 single point with a core hole, in VASP, from a semilocal warm-up, 7 runs (160 atoms): 383 to 662 s each on 16 vCPUs (AMD EPYC, Intel Xeon).", "PBEsol single points without a core hole and with each, in VASP, from a semilocal warm-up, 5 runs (160 atoms): 89 to 368 s each on 16 vCPUs (AMD EPYC, Intel Xeon).", "PBEsol single point without a core hole, in VASP, from a semilocal warm-up (160 atoms): 59 s on 16 vCPUs (Intel Xeon)."]}